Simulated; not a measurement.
{"material": "amorphous SiO₂/largely crystalline HfO₂ with an oxide layer of 50% Ba and 50% Sc", "family": "dipole layers between amorphous silica and largely crystalline hafnia", "design": {"dopant": "Sc", "codopant": "Ba", "share": 50}, "added_cations_1e14_per_cm2": {"Ba": 3.63, "Sc": 3.63}, "method": "Learned potentials made this structure. NEP89 quenched the two films, and PET-MAD relaxed them, and then, with every mass set to 25 u, melted the middle of the stack at 5000 K, held it at 3200 K for 4.5 ps, cooled it to 1400 K in 9 ps and then to 100 K, and relaxed it. r²SCAN at 500 eV (PAW, Γ point, dipole correction) then relaxed it for up to 12 steps, towards 0.12 eV/Å. Atoms tagged 0 stayed where the potentials put them, and those tagged 2 moved as one body. The undoped stacks' and crystalline oxides' values were calculated beforehand in the DFT code, with the same PAW files. A threshold shift is the vacuum step of a blank, which is the same stack with a layer of HfO₂, less this stack's.", "check_against_measurements": "This method missed its check: for six elements, differences between mean shifts were 0.32 V off, where 0.25 was allowed and predicting no change gives 0.44. That supports a large change's direction, and not its size. The other quantities are unchecked. No measured shift was compared for Ba. Measured with Sc alone, in other stacks: −0.05 V for a whole film of its oxide, with fixed charge taken out (Adachi et al., ECS Transactions 11(4), 157, 2007).", "limits": "There is no silicon channel, gate metal or fixed charge, and the layer was put at the interface by hand. The potentials have no explicit long-range electrostatics. PET-MAD's energies favour large dipoles more than r²SCAN's do, so it probably exaggerates differences between layers. The slab's free faces can set its gap. The melt's height is fixed by an assumed volume for each oxide, which the added thickness mostly repeats.", "note": "This is one small glass. Its step scatters from glass to glass by 0.6 to 1.2 V, depending on the layer, so only the mean of many is a prediction. A state's shares are as the DFT code divides it among the atoms, and another division would give other shares.", "zero_of_the_shifts": "The blank only adds HfO₂ to HfO₂, which should shift nothing, yet its vacuum step lies 0.26 ± 0.05 V from that of the stack with no layer, for an unknown cause. So the zero of these shifts is unsure by about that much, and those from the blank were mostly more negative than the measured ones.", "threshold_shift_of_all_cells_V": {"mean": -0.88, "standard_error": 0.081, "cells": 128, "mean_from_the_stack_with_no_layer": -0.615}, "r2SCAN": {"vacuum_step_hafnia_less_silica_eV": 1.492, "slab_gap_eV": 2.515, "highest_filled_state_shares": {"O": 0.96, "Si": 0.0, "Hf": 0.04, "Sc": 0.0, "Ba": 0.0}, "lowest_empty_state_shares": {"O": 0.64, "Si": 0.36, "Hf": 0.0, "Sc": 0.0, "Ba": 0.01}, "threshold_shift_V": -3.119, "largest_force_left_eV_per_angstrom": 0.106, "dopants": {"Ba": {"effective_coordination_number": 5.36, "oxygen_bond_angstrom": 2.673, "share_of_its_oxygens_on_Si": 0.33, "share_of_its_oxygens_on_Hf": 0.62}, "Sc": {"effective_coordination_number": 4.35, "oxygen_bond_angstrom": 2.046, "share_of_its_oxygens_on_Si": 0.47, "share_of_its_oxygens_on_Hf": 0.47}}, "Si_O_Si_bridges": 43, "oxygens_on_one_Si": 9, "O_O_bonds": 0}, "structure_from_the_learned_potentials": {"cell_angstrom": [10.5, 10.5, 29.0], "elements": "O O O Si O Si Si Si O O O O O O Si O Si Si O O O O O O Si O Si O O Si Si Si O Si O O O Si Si O O O O O O O O Si O O O Si O Si O O O O O O Si O Si O Si O Si O Si O Si O O O O O O O Hf O O O O O O Hf Hf Hf O Hf O Hf O O Hf O O O O O O O O O O Hf O O Hf O O O O Hf O Hf Hf O O O O Hf O Hf O O Hf O O O Hf Hf O O Hf Hf Hf Hf O Hf Hf O O Hf Sc Ba Sc O O Sc Sc O Ba O O O O Ba O O Ba O", "tags": "101000111111111001111000110001010101111100111011101011100000001001110000112112112122122211111222121211211222112211112222212112211111212222212221111111111111111111", "positions_angstrom": [[5.639, 9.792, 9.675], [4.009, 0.845, 5.617], [1.122, 0.995, 11.332], [4.506, 9.771, 5.732], [3.148, 3.468, 6.084], [2.521, 4.906, 6.681], [3.876, 4.886, 9.506], [9.041, 2.95, 9.125], [3.327, 9.917, 11.088], [1.028, 6.236, 12.224], [5.682, 10.291, 12.352], [9.301, 7.602, 11.946], [1.135, 3.55, 12.217], [6.509, 2.088, 13.761], [3.06, 1.547, 14.298], [4.399, 2.02, 7.977], [7.486, 9.611, 5.923], [4.258, 2.497, 9.484], [2.429, 0.25, 13.437], [4.777, 1.526, 10.585], [4.476, 6.077, 10.419], [7.993, 0.663, 5.782], [10.472, 0.589, 6.166], [8.596, 8.468, 5.509], [4.905, 10.428, 10.994], [6.722, 7.759, 11.184], [9.773, 7.464, 6.065], [3.448, 8.718, 5.02], [9.188, 4.302, 8.194], [1.991, 10.298, 11.953], [3.411, 1.947, 6.679], [5.378, 3.149, 13.332], [0.634, 7.739, 5.175], [0.185, 2.306, 11.755], [2.069, 1.305, 7.338], [1.131, 8.928, 12.32], [2.242, 5.002, 14.285], [8.21, 8.552, 11.112], [1.057, 4.864, 13.22], [7.641, 2.953, 9.978], [2.666, 6.396, 5.972], [0.243, 10.16, 8.562], [8.708, 8.533, 9.565], [3.077, 3.534, 9.982], [9.563, 1.911, 12.863], [9.349, 5.873, 5.992], [8.278, 10.036, 11.58], [0.428, 7.601, 11.64], [0.658, 7.877, 10.046], [8.902, 1.745, 8.06], [5.301, 3.873, 9.35], [9.834, 4.478, 6.706], [7.032, 5.521, 10.152], [6.571, 4.009, 10.446], [10.145, 2.764, 10.255], [1.863, 9.152, 6.861], [10.144, 7.732, 7.642], [6.03, 9.548, 5.15], [9.42, 3.087, 5.9], [0.948, 4.583, 6.854], [9.185, 1.55, 6.46], [3.348, 5.159, 8.038], [5.985, 6.777, 10.12], [7.209, 9.273, 7.486], [2.166, 7.961, 5.746], [3.902, 2.478, 13.212], [10.206, 8.642, 8.956], [5.531, 4.284, 14.433], [1.078, 0.036, 7.222], [4.611, 9.432, 7.329], [5.838, 8.989, 8.284], [5.655, 7.423, 8.672], [8.622, 6.211, 18.163], [9.104, 2.631, 18.685], [1.728, 4.385, 23.927], [3.305, 5.615, 17.296], [6.526, 9.06, 17.698], [4.167, 0.876, 23.977], [8.001, 10.328, 16.543], [8.348, 7.928, 19.964], [1.763, 2.638, 21.97], [8.162, 3.73, 15.619], [1.727, 0.885, 23.923], [6.979, 7.879, 23.928], [3.529, 3.692, 19.509], [5.604, 4.379, 22.454], [0.356, 4.382, 22.452], [8.272, 6.128, 23.552], [0.673, 4.133, 20.082], [7.319, 2.87, 19.787], [8.468, 4.577, 20.066], [10.305, 1.047, 18.339], [0.793, 9.579, 18.091], [4.169, 4.378, 23.978], [5.604, 0.877, 22.455], [9.417, 0.881, 23.979], [9.687, 1.011, 16.349], [1.765, 9.63, 21.969], [5.992, 6.184, 18.212], [9.42, 4.38, 23.977], [7.977, 9.997, 14.582], [1.566, 1.93, 18.085], [9.736, 2.633, 22.162], [0.494, 0.838, 20.3], [8.71, 10.181, 18.673], [8.271, 9.628, 23.553], [9.741, 9.633, 22.164], [4.488, 2.628, 22.164], [7.016, 9.476, 19.814], [0.653, 6.606, 18.042], [7.014, 6.13, 21.968], [9.739, 6.13, 22.158], [2.621, 8.279, 15.882], [7.208, 7.284, 16.99], [8.966, 8.379, 16.69], [10.027, 4.627, 18.562], [8.27, 2.63, 23.554], [4.489, 9.627, 22.161], [7.015, 9.624, 21.971], [6.979, 4.382, 23.924], [1.729, 7.878, 23.921], [1.936, 9.662, 19.92], [1.765, 6.126, 21.965], [9.876, 8.088, 18.637], [6.568, 7.139, 15.217], [4.489, 6.128, 22.161], [0.353, 0.883, 22.454], [6.395, 0.926, 20.067], [5.924, 4.437, 20.287], [3.141, 0.771, 20.101], [4.758, 4.498, 18.286], [2.09, 2.514, 19.934], [9.421, 7.878, 23.974], [5.87, 7.904, 20.361], [0.356, 7.879, 22.449], [5.607, 7.877, 22.454], [3.02, 6.127, 23.55], [3.019, 2.629, 23.553], [4.169, 7.877, 23.978], [7.193, 6.158, 19.908], [3.02, 9.626, 23.552], [7.013, 2.628, 21.971], [6.976, 0.878, 23.924], [2.465, 7.362, 17.558], [6.36, 2.97, 15.951], [7.738, 5.529, 13.709], [7.753, 0.682, 13.078], [0.528, 8.167, 20.322], [10.138, 4.696, 13.975], [2.444, 4.069, 16.037], [9.944, 3.096, 15.304], [0.418, 4.042, 16.799], [0.598, 9.541, 15.156], [6.562, 1.088, 16.518], [3.995, 0.762, 15.309], [6.422, 3.285, 18.062], [3.246, 8.57, 18.901], [4.354, 0.738, 17.803], [4.272, 3.311, 16.691], [1.812, 2.331, 14.97], [4.87, 9.005, 14.498], [5.926, 3.846, 11.888]]}, "structure_after_r2SCAN": {"cell_angstrom": [10.5, 10.5, 29.0], "elements": "O O O Si O Si Si Si O O O O O O Si O Si Si O O O O O O Si O Si O O Si Si Si O Si O O O Si Si O O O O O O O O Si O O O Si O Si O O O O O O Si O Si O Si O Si O Si O Si O O O O O O O Hf O O O O O O Hf Hf Hf O Hf O Hf O O Hf O O O O O O O O O O Hf O O Hf O O O O Hf O Hf Hf O O O O Hf O Hf O O Hf O O O Hf Hf O O Hf Hf Hf Hf O Hf Hf O O Hf Sc Ba Sc O O Sc Sc O Ba O O O O Ba O O Ba O", "tags": "101000111111111001111000110001010101111100111011101011100000001001110000112112112122122211111222121211211222112211112222212112211111212222212221111111111111111111", "positions_angstrom": [[5.683, 9.786, 9.678], [4.009, 0.845, 5.617], [1.318, 1.14, 11.234], [4.506, 9.771, 5.732], [3.148, 3.468, 6.084], [2.521, 4.906, 6.681], [3.949, 4.894, 9.49], [9.105, 2.955, 9.125], [3.427, 9.982, 11.113], [1.193, 6.375, 12.185], [5.776, 10.339, 12.382], [9.407, 7.685, 11.944], [1.274, 3.694, 12.158], [6.708, 2.316, 13.699], [3.194, 1.771, 14.339], [4.399, 2.02, 7.977], [7.486, 9.611, 5.923], [4.347, 2.509, 9.489], [2.526, 0.496, 13.425], [4.926, 1.549, 10.561], [4.538, 6.078, 10.408], [7.993, 0.663, 5.782], [10.472, 0.589, 6.166], [8.596, 8.468, 5.509], [5.009, 10.458, 11.024], [6.791, 7.758, 11.191], [9.773, 7.464, 6.065], [3.448, 8.718, 5.02], [9.188, 4.302, 8.194], [2.112, 10.449, 11.966], [3.411, 1.947, 6.679], [5.541, 3.341, 13.321], [0.634, 7.739, 5.175], [0.361, 2.436, 11.655], [2.069, 1.305, 7.338], [1.209, 9.097, 12.296], [2.375, 5.177, 14.268], [8.27, 8.597, 11.133], [1.208, 5.003, 13.19], [7.742, 2.984, 10.024], [2.666, 6.396, 5.972], [0.243, 10.16, 8.562], [8.728, 8.549, 9.57], [3.174, 3.543, 9.988], [9.692, 2.003, 12.659], [9.349, 5.873, 5.992], [8.321, 10.073, 11.601], [0.542, 7.731, 11.653], [0.723, 7.942, 10.034], [8.902, 1.745, 8.06], [5.386, 3.887, 9.28], [9.834, 4.478, 6.706], [7.104, 5.561, 10.035], [6.653, 4.062, 10.401], [10.32, 2.856, 10.134], [1.863, 9.152, 6.861], [10.144, 7.732, 7.642], [6.03, 9.548, 5.15], [9.42, 3.087, 5.9], [0.948, 4.583, 6.854], [9.185, 1.55, 6.46], [3.348, 5.159, 8.038], [6.045, 6.794, 10.116], [7.209, 9.273, 7.486], [2.166, 7.961, 5.746], [4.064, 2.67, 13.257], [10.221, 8.646, 8.966], [5.704, 4.555, 14.336], [1.078, 0.036, 7.222], [4.611, 9.432, 7.329], [5.838, 8.989, 8.284], [5.655, 7.423, 8.672], [8.842, 6.801, 18.236], [9.345, 3.199, 18.756], [2.056, 5.01, 23.979], [3.481, 6.032, 17.33], [6.789, 9.609, 17.724], [4.495, 1.5, 24.029], [8.225, 10.865, 16.614], [8.633, 8.53, 20.058], [2.092, 3.263, 22.022], [8.302, 4.228, 15.669], [2.055, 1.509, 23.975], [7.308, 8.504, 23.98], [3.847, 4.243, 19.588], [5.933, 5.004, 22.506], [0.685, 5.006, 22.504], [8.601, 6.753, 23.604], [0.963, 4.723, 20.128], [7.579, 3.467, 19.844], [8.74, 5.176, 20.121], [10.584, 1.639, 18.4], [1.025, 10.196, 18.154], [4.498, 5.002, 24.03], [5.933, 1.502, 22.507], [9.746, 1.505, 24.031], [9.897, 1.58, 16.421], [2.094, 10.254, 22.021], [6.215, 6.752, 18.229], [9.749, 5.004, 24.029], [8.35, 10.446, 14.665], [1.812, 2.61, 18.091], [10.064, 3.257, 22.214], [0.792, 1.454, 20.331], [8.955, 10.778, 18.724], [8.599, 10.252, 23.605], [10.069, 10.258, 22.216], [4.816, 3.252, 22.216], [7.306, 10.086, 19.894], [0.856, 7.121, 18.182], [7.343, 6.755, 22.02], [10.067, 6.755, 22.21], [2.686, 8.584, 15.923], [7.473, 7.827, 17.03], [9.234, 8.936, 16.775], [10.269, 5.215, 18.665], [8.598, 3.254, 23.606], [4.818, 10.251, 22.213], [7.344, 10.249, 22.022], [7.308, 5.006, 23.976], [2.057, 8.503, 23.973], [2.22, 10.236, 19.961], [2.094, 6.751, 22.017], [10.125, 8.678, 18.732], [6.84, 7.553, 15.261], [4.818, 6.752, 22.213], [0.682, 1.508, 22.506], [6.669, 1.533, 20.127], [6.209, 5.05, 20.313], [3.411, 1.354, 20.084], [5.024, 5.034, 18.32], [2.372, 3.108, 19.982], [9.749, 8.502, 24.026], [6.158, 8.512, 20.389], [0.685, 8.504, 22.501], [5.936, 8.502, 22.506], [3.349, 6.752, 23.602], [3.348, 3.254, 23.605], [4.498, 8.502, 24.03], [7.434, 6.765, 19.956], [3.349, 10.251, 23.604], [7.341, 3.253, 22.023], [7.305, 1.503, 23.976], [2.667, 7.785, 17.656], [6.518, 3.45, 16.011], [7.895, 5.85, 13.732], [7.94, 0.884, 13.05], [0.825, 8.768, 20.369], [10.268, 4.859, 13.895], [2.618, 4.384, 16.135], [10.087, 3.544, 15.494], [0.583, 4.611, 16.829], [0.717, 10.002, 15.243], [6.763, 1.587, 16.501], [4.105, 0.942, 15.337], [6.668, 3.824, 18.092], [3.471, 9.117, 18.88], [4.605, 1.191, 17.834], [4.496, 3.758, 16.739], [1.988, 2.586, 15.043], [4.848, 9.125, 14.555], [5.963, 3.966, 11.81]]}, "run_times": ["melt and quench of 2 cells with the learned potential PET-MAD, 64 runs (162 atoms): 1,989 to 7,762 s each on 4 vCPUs (AMD EPYC, Intel Xeon).", "r²SCAN relaxation, 128 runs (162 atoms): 109 to 644 s each on 16 vCPUs (AMD EPYC, Intel Xeon).", "HSE06 single point, 4 runs (162 atoms): 524 to 730 s each on 16 vCPUs (AMD EPYC)."]}